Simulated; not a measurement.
{"material": "amorphous SiO₂/largely crystalline HfO₂ with an oxide layer of 50% In and 50% Zr", "family": "dipole layers between amorphous silica and largely crystalline hafnia", "design": {"dopant": "Zr", "codopant": "In", "share": 50}, "added_cations_1e14_per_cm2": {"In": 3.63, "Zr": 3.63}, "method": "Learned potentials made this structure. NEP89 quenched the two films, and PET-MAD relaxed them, and then, with every mass set to 25 u, melted the middle of the stack at 5000 K, held it at 3200 K for 4.5 ps, cooled it to 1400 K in 9 ps and then to 100 K, and relaxed it. r²SCAN in our DFT code at 500 eV (PAW, Γ point, dipole correction) then relaxed it for up to 12 steps, towards 0.12 eV/Å. Atoms tagged 0 stayed where the potentials put them, and those tagged 2 moved as one body. The undoped stacks' and crystalline oxides' values were calculated beforehand in our DFT code, with the same PAW files. A threshold shift is the vacuum step of a blank, which is the same stack with a layer of HfO₂, less this stack's.", "check_against_measurements": {"summary": "This method missed its check against measured shifts twice. At first, against the stack with no layer, only three of La, Al, Y, Mg and Sc had the right sign, where four were asked. The blank was brought in after that, and Ti, Ta, Sr and three lanthanides were tried, the last with Y standing in for them in the melt. Differences between layers were then 0.32 V off (root mean square), where 0.25 was allowed and predicting no change gives 0.44. Against the blank, ten of the 11 shifts were too negative, and two of the three measured as positive weren't reproduced. The most negative shift was about twice the largest reported for it, and for the four new elements with negative measured shifts, differences were no better than predicting none. So the check supports a large change's direction, and not its size. Most measured doses are unknown, and two values are inferred from abstracts. The other elements, and the gap, thickness and energy, are unchecked.", "properties": {"threshold shift": {"bar": "missed, with differences between layers 0.32 V off, where 0.25 was allowed and predicting no change gives 0.44, and two of three measured positive shifts not reproduced", "least_change_taken_as_resolved": "0.75 V"}}}, "limits": "There is no silicon channel, gate metal or fixed charge, and the layer was put at the interface by hand. The potentials have no explicit long-range electrostatics. PET-MAD's energies favour large dipoles more than r²SCAN's do, so it probably exaggerates differences between layers. The slab's free faces can set its gap. The melt's height is fixed by an assumed volume for each oxide, which the added thickness mostly repeats.", "zero_of_the_shifts": "The blank only adds HfO₂ to HfO₂, which should shift nothing, yet its vacuum step lies 0.26 ± 0.05 V from that of the stack with no layer, for an unknown cause. So the zero of these shifts is unsure by about that much, and those from the blank were mostly more negative than the measured ones. This layer's mean shift is negative from the blank and positive from the stack with no layer, so the calculation doesn't show which way it moves a threshold.", "cells": 128, "threshold_shift_V": {"mean": -0.121, "standard_error": 0.066}, "added_thickness_angstrom": {"mean": 2.538, "standard_error": 0.022}, "slab_gap_r2SCAN_plus_HSE06_opening_eV": {"mean": 4.316, "standard_error": 0.049}, "energy_per_cation_from_crystalline_oxide_eV": {"mean": 0.472, "standard_error": 0.032}, "single_cells_shifts_V": [0.49, -0.79, -0.53, -0.31, -0.6, 1.03, 0.07, -0.21, 0.24, -0.42, -2.17, -0.77, -0.41, -0.1, -0.28, 0.36, -0.83, -0.45, 1.14, 0.82, -1.13, -0.39, 0.12, 0.94, 0.13, 0.62, -0.86, -0.22, 0.64, -0.02, 0.2, -0.42, -1.44, -0.09, 0.58, -0.64, -0.57, 0.56, 0.1, -0.04, 0.7, 0.81, -0.46, -1.18, -0.07, -1.05, -0.55, 1.01, -0.2, -0.02, 0.32, -0.12, 2.16, -0.08, 0.39, -0.36, -0.82, 0.59, 0.73, 0.16, 1.0, -0.59, -0.63, -0.84, -0.36, -0.96, 0.55, 0.13, -0.31, -0.16, 0.73, 1.45, 1.25, -0.47, -0.42, 0.84, -0.59, -1.21, -0.49, -0.59, -1.51, 1.01, -1.35, -0.37, 0.72, -0.54, -0.68, 1.11, 0.2, -1.05, 0.67, 0.07, 0.05, 0.33, -0.9, 0.93, -1.52, 0.42, 0.44, -0.57, 1.15, -0.22, 0.1, -0.55, 0.47, -1.37, 0.17, -0.76, 0.12, -1.09, 0.85, -1.41, -0.43, -0.61, 0.44, 0.32, -1.3, -1.3, 0.84, -1.08, 0.21, -0.84, 0.41, -0.82, -0.46, -0.08, -0.17, -0.19], "report": "Means over 128 cells, each ± its standard error. Learned potentials melted, quenched and relaxed them, and r²SCAN relaxed their middles further.\nThreshold shift from the blank: −0.12 ± 0.07 V. Single cells scatter by 0.75 V, with quartiles of −0.60, −0.17 and +0.43 V.\nThat is a dipole of −0.04 ± 0.02 D for each added cation, counted positive where the hafnia's side is positive.\nFrom the stack with no layer, the shift would be +0.14 ± 0.06 V. The check against measurements didn't settle which zero is better. The two zeros give opposite signs here.\nFormal ionic charges on the same atoms, with no electronic screening, would give −0.64 ± 0.29 V from the blank.\nIn 4 of the cells, HSE06 at fixed atoms moves the shift by −0.01 ± 0.01 V. That isn't included.\nNo measured shift was compared for In.\nNo measured shift was compared for Zr.\nIn: effective coordination number 4.7, with In–O bonds of 2.12 Å. Of its oxygens, 38% also bind Si and 57% Hf. Its depths have a standard deviation of 2.1 Å.\nZr: effective coordination number 5.1, with Zr–O bonds of 2.07 Å. Of its oxygens, 34% also bind Si and 59% Hf. Its depths have a standard deviation of 1.8 Å.\nAgainst the stack with no layer, Si–O–Si bridges change by −2.4 ± 0.2 a cell, and oxygens on just one Si by +4.9 ± 0.4. Against the blank, whose HfO₂ itself opens about two bridges, they change by −0.4 ± 0.2 and +0.8 ± 0.4.\nThickness added to the stack with no layer: +2.54 ± 0.02 Å. The melt was held 2.58 Å taller, by an assumed 35.5 Å³ for each added cation with its oxygen, so this thickness mostly repeats an input.\nGap of the whole slab: 4.32 ± 0.05 eV, against 5.09 in the blank. It is r²SCAN's mean of 3.22 eV, plus the 1.10 eV that HSE06 adds in 4 of the cells.\nIn r²SCAN the highest filled state lies 95% on O, with 30% in the two unmelted outer layers. In r²SCAN the lowest empty state lies 52% on O, 33% on In, 7% on Hf, with 5% in the two unmelted outer layers. A state's shares are as our DFT code divides it among the atoms, and another division would give other shares.\nEnergy to take in a cation from In₂O₃ (space group 206, relaxed in r²SCAN in VASP) and ZrO₂ (space group 14, relaxed in r²SCAN in VASP): +0.47 ± 0.03 eV. It includes what the fast quench leaves in the glass.\nr²SCAN's root mean square force on the melted atoms was 0.16 eV/Å before it relaxed them. The largest force left in a cell has a median of 0.10 eV/Å, and is at most 2.42.", "run_times": ["melt and quench of 2 cells with the learned potential PET-MAD, 64 runs (166 atoms): 2,356 to 4,833 s each on 4 vCPUs (AMD EPYC, Intel Xeon).", "r²SCAN relaxation in our DFT code, 128 runs (166 atoms): 92 to 1,070 s each on 16 vCPUs (AMD EPYC, Intel Xeon).", "HSE06 single point in our DFT code, 4 runs (166 atoms): 469 to 972 s each on 16 vCPUs (AMD EPYC, Intel Xeon)."]}